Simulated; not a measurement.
{"formula": "Cs3AlSb2", "space_group": "Ibam", "property": "electric field gradients and quadrupole couplings", "method": {"name": "r²SCAN+rVV10", "program": "dft", "known_error": "In our tests on 74 crystals, 83 quadrupole couplings of various elements lay typically 10% from the measured ones, and within 25% four times in five, though small ones can be far off."}, "notes": ["The gradients are for atoms at rest. Vzz is the tensor's principal value of largest size. A coupling is the size of eQVzz/h, for the isotope's tabulated quadrupole moment Q (Stone, IAEA, INDC(NDS)-0833, 2021). A site's number counts its element's sites in the structure's order.", "Spin–orbit coupling is left out, which can move the gradients at and beside Sb. In our tests it moved some heavy elements' by next to nothing, and Bi's in Bi₂Se₃ by over half.", "The remaining notes are on the crystal's structure and ground state.", "Without spin–orbit coupling, a narrow gap in r²SCAN+rVV10 of a compound of Sb, Te, Hg or Tl can be too wide as well as too narrow."], "caution": "Some of these results are doubtful; see the notes after them.", "structure": {"cell": {"a": 8.883, "b": 16.055, "c": 7.36}, "sites": [["Cs", "4a", 0, 0, 0.25], ["Cs", "8j", 0.2209, 0.3279, 0], ["Al", "4b", 0.5, 0, 0.25], ["Sb", "8j", 0.1678, 0.5887, 0]], "relaxed_in": "r²SCAN+rVV10", "starting_structure": "a calculated one from the Open Quantum Materials Database"}, "values": {"sites": {"Cs1": {"Vzz_1e21_V_per_m2": -15.8, "asymmetry": 0.15, "isotope": "133Cs", "quadrupole_coupling_size_MHz": 1.31, "highest_NQR_line_MHz": 0.28}, "Cs2": {"Vzz_1e21_V_per_m2": -10.1, "asymmetry": 0.81, "isotope": "133Cs", "quadrupole_coupling_size_MHz": 0.836, "highest_NQR_line_MHz": 0.166}, "Al": {"Vzz_1e21_V_per_m2": -0.21, "asymmetry": 0.53, "isotope": "27Al", "quadrupole_coupling_size_MHz": 0.75, "highest_NQR_line_MHz": 0.215}, "Sb": {"Vzz_1e21_V_per_m2": -18.4, "asymmetry": 0.31, "Vzz_axis": "at 89° to its shortest bond (to Al)", "isotope": "121Sb", "quadrupole_coupling_size_MHz": 242, "highest_NQR_line_MHz": 71.2}}}, "ground_state": {"method": "r²SCAN+rVV10", "program": "dft", "energy_above_hull_meV_per_atom": 17, "magnetic_order": "none"}, "notes_on_the_results": {"notes": ["By Löwdin's projections, Sb's p orbital along the axis of Vzz holds 1.40 electrons, and the two across it 1.20 each on average. These counts move charge from anions to cations, so they compare only between sites with like neighbours, and to about 0.03 electron. In our tests such counts followed large changes of a gradient, but not always those of about 10%.", "Where the asymmetry is near 1, Vzz's sign and axis say little."]}, "run_times": {"this_property": ["r²SCAN+rVV10 single point with electric field gradients (12 atoms, 75 k-points): 65 s on 4 vCPUs (Intel Xeon).", "r²SCAN+rVV10 single point (12 atoms, 75 k-points): 84 s on 4 vCPUs (Intel Xeon).", "Together these used 9.9 vCPU-minutes."]}}